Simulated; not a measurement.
{"formula": "Cs2Mo3O9(SeO3)", "space_group": "P6_3", "property": "orbital make-up of the electronic states", "method": {"name": "r²SCAN, with Löwdin's projections of the states", "program": "our DFT code", "known_error": "In our tests on 61 crystals, our DFT code and VASP agreed within 0.05 eV on a centre and 1 point on a share nine times in ten, but another choice of orbitals often changes a share by 10 to 60% of itself, and typically moves a centre by 0.1 eV, or by 0.3 for an early metal's d and 0.7 for a metal's p."}, "notes": ["Our DFT code projects the states on free atoms' orbitals, made orthogonal by Löwdin's method, and our own script averages over energy, so counts and shares are approximate.", "A shell's centre is the mean energy of the middle 80% of its filled states, over all its element's atoms, and its marks are the means around their 10% and 90% points. Its count includes its share of the bonds, so a formally empty shell has one too.", "What a shell has below the lowest energy that is counted, as in the 2s bands of N, O and F, is left out, so its count can be short.", "Energies are from the valence-band top, and states are counted down to −12 eV, or −17 for Cs 5p. A shell may have gaps between its marks, so its centre is a mean and needn't be a level. Weight in a distant band can pull a mark far out, and the centre too.", "The shares of the highest filled and the lowest empty state are means over any states that are degenerate with them. Those within 0.3 eV can differ, since a flatter band nearby can outweigh that state.", "The rest of the states lies in shells that aren't named, such as most elements' outer s, or in no orbital, as between the atoms. Most metals' empty p shells aren't projected on, so their neighbours' counts and shares take in part of that weight.", "The empty d shell of Cs isn't projected on, so the other atoms' shares take in part of that weight.", "These states are calculated without spin–orbit coupling, which would split Cs 5p and Se 4p.", "The remaining notes are on the crystal's structure and ground state.", "The gap in r²SCAN is typically 20 to 30% too narrow, by our tests."], "values": {"filled_shells": {"Cs 5p": {"electrons_per_atom": 6.0, "centre_eV": -5.99, "lower_mark_eV": -6.4, "upper_mark_eV": -4.7}, "Mo 4d": {"electrons_per_atom": 3.4, "centre_eV": -4.06, "lower_mark_eV": -5.8, "upper_mark_eV": -2.4}, "Se 4p": {"electrons_per_atom": 2.1, "centre_eV": -4.16, "lower_mark_eV": -5.8, "upper_mark_eV": -0.9}, "O 2p": {"electrons_per_atom": 4.8, "centre_eV": -2.33, "lower_mark_eV": -5.2, "upper_mark_eV": -0.5}}, "shares_within_0.3_eV_of_the_valence_band_top_percent": {"O 2p": 76, "Se 4p": 9, "Mo 4d": 2, "the rest": 12}, "shares_within_0.3_eV_of_the_conduction_band_bottom_percent": {"Mo 4d": 64, "O 2p": 30, "the rest": 5}, "shares_of_the_highest_filled_state_percent": {"O 2p": 73, "Se 4p": 12, "Mo 4d": 1, "the rest": 13}, "shares_of_the_lowest_empty_state_percent": {"Mo 4d": 66, "O 2p": 28, "the rest": 6}}, "structure": {"cell": {"a": 7.328, "c": 12.542}, "sites": [["Cs", "2b", "1/3", "2/3", 0], ["Cs", "2b", "1/3", "2/3", 0.3682], ["Mo", "6c", 0.1353, 0.3389, 0.7019], ["Se", "2a", 0, 0, 0.4245], ["O", "6c", 0.089, 0.5471, 0.745], ["O", "6c", 0.1166, 0.8716, 0.8671], ["O", "6c", 0.1231, 0.2516, 0.1914], ["O", "6c", 0.2, 0.3991, 0.5705]], "relaxed_in": "r²SCAN", "starting_structure": "a calculated one from the Materials Project"}, "ground_state": {"method": "r²SCAN", "program": "our DFT code", "energy_above_hull_meV_per_atom": 0, "magnetic_order": "none"}, "notes_on_the_results": {"notes": ["The highest energy at which Cs 5p holds most of the states is −5.73 eV, with no empty range between that and the next filled states."]}, "run_times": {"this_property": ["Our DFT code, r²SCAN single point with density of states (36 atoms, 48 k-points, 405-point k-mesh for the density of states): 77 s on 16 vCPUs (AMD EPYC)."]}}